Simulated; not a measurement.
{"formula": "MgTi3Rh4", "space_group": "R-3m", "property": "optical response and colour of a metal", "method": {"name": "r²SCAN", "program": "dft", "known_error": "In our tests on 21 metals, its reflectance near 633 nm missed the measured one by 4 percentage points in the median, but by 19 to 28 in copper, TiN and AuAl₂, and in an earlier test by 38 in VN."}, "notes": ["The spectrum is that of independent particles, without local fields or spin–orbit coupling. The free electrons' damping isn't calculated, but taken as 0.1 eV. The transitions between bands are smeared by 0.1 eV, and their lifetimes, which would smooth peaks and dips, are left out.", "A reflectance is a flat surface's at normal incidence, and the colour is that of its mirror reflection in daylight. They and ε are means over polarisations. The film is free-standing and has that mean ε, and the sunlight is AM1.5G. The sphere is far smaller than the wavelength, and a value for a range is a mean over photon energy. The dip is the lowest clear local minimum from 390 to 750 nm, and its place is only rough.", "The lowest plasmon is taken as the first energy at which ε₁ rises through zero with an ε₂ under 2, or under 5 if that zero is sharp. The strongest peak of energy loss can lie far higher. Over 8 eV ε₁ often grazes zero, so the plasmon can be many eV wide, and another zero could have counted. Its energy hasn't been tested against measurement."], "structure": {"cell": {"a": 4.367, "c": 21.401}, "sites": [["Mg", "3a", 0, 0, 0], ["Ti", "3b", 0, 0, 0.5], ["Ti", "6c", 0, 0, 0.2527], ["Rh", "6c", 0, 0, 0.129], ["Rh", "6c", 0, 0, 0.3789]], "relaxed_in": "r²SCAN", "starting_structure": "a calculated one from the Alexandria database"}, "values": {"unscreened_plasma_energy_of_free_electrons_eV": 3.67, "least_unscreened_plasma_energy_over_polarisations_eV": 3.45, "polarisation_of_plasmon_and_onset": "none, as they are those of the mean ε", "lowest_plasmon_eV": 10.75, "interband_onset_eV": null, "reflectance_percent": {"450 nm": 51, "550 nm": 47, "633 nm": 46, "650 nm": 46}, "permittivity_at_633_nm": {"ε1": 9.1, "ε2": 17}, "dip_in_reflectance": {"wavelength_nm": 630, "reflectance_percent": 46}, "interband_ε2": {"0.5 eV": 49, "0.75 eV": 24, "1 eV": 22, "1.25 eV": 22, "1.5 eV": 20, "2 eV": 17, "3 eV": 22, "5 eV": 11}, "colour_CIELAB": {"L*": 74, "a*": 0, "b*": -3, "C*": 3}, "sunlight_absorbed_by_an_opaque_piece_percent": 47, "daylight_through_a_10_nm_film_percent": 23, "width_of_hyperbolic_range_eV": 0.0, "absorption_of_a_small_sphere_in_water_um2_per_um3": {"400 to 700 nm": 9.3, "700 to 1350 nm": 6.1}, "mean_interband_ε2_from_800_to_2500_nm": 25}, "ground_state": {"method": "r²SCAN", "program": "dft", "energy_above_hull_meV_per_atom": 22, "magnetic_order": "none"}, "notes_on_the_results": {"notes": ["The free electrons' plasma energy is 3.67 eV (3.8 across c and 3.4 along c). The mean ε₁ first rises through zero at 1.02 eV, but with an ε₂ of 24 that is too damped to count as a plasmon. The lowest zero that is sharp, or has little loss, is the plasmon at 10.75 eV.", "Up to 8 eV, the mean ε₂ of the transitions between bands has a local peak of 25 at 3.4 eV. It is already over 1 at 0.3 eV, the lowest energy that is looked at, so no onset is given. A clear window, in which it stays under 1 just above the plasmon, is looked for only where the plasmon lies under 5 eV.", "The absorption of a small sphere of it in water has no strong, clear peak between 0.5 and 5 eV, but rises to 43 μm² per μm³ by 5 eV. The sphere's plasmon needs ε₁ near −3.5 and a small ε₂.", "From 3.53 eV to 3.85 eV, ε₁ is negative for one polarisation and positive for another, and that is the widest of several such stretches. But to count as hyperbolic it has to be larger in size than ε₂ in both, and no such range is 0.05 eV wide. Within that stretch it comes nearest at 3.70 eV, where ε is −2.7 + 23i across c and 2.7 + 23i along c."]}, "run_times": {"this_property": ["r²SCAN single point with independent-particle optics (8 atoms, 500 k-points, 130 bands, k·p interpolation between the k-points): 76 s on 4 vCPUs (AMD EPYC)."]}}